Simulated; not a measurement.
{"formula": "V2C", "space_group": "P-3m1", "property": "vacancy", "of": {"defect": "C vacancy", "charge": 0}, "method": {"name": "r²SCAN supercell, relaxed in a fixed cell", "program": "dft", "known_error": "In 25 pure metals the vacancy's energy was 0.3 eV from the measured one on average and up to 1.1 eV off; no alloy or metallic compound was checked, and of magnetic compounds only two oxides, whose O vacancies were 0.3 and 0.9 eV too high."}, "notes": ["It is in a supercell of 72 atoms that repeats every 10.0 Å.", "In the compound the chemical potential of C is at most its element's, and wherever it is lower, the vacancy costs less by as much.", "The remaining notes are on the crystal's structure and ground state.", "A real form can lie above another if it is made at high pressure or temperature. DFT can also misrank two forms, as r²SCAN puts rutile above anatase, and hcp Co above bcc."], "caution": "The crystal's structure or ground state is in some doubt; see the notes after the results.", "structure": {"cell": {"a": 2.877, "c": 4.502}, "sites": [["V", "2d", "1/3", "2/3", 0.2543], ["C", "1a", 0, 0, 0]], "relaxed_in": "r²SCAN", "starting_structure": "a calculated one from the Materials Project"}, "values": {"formation_energy_with_its_atom_put_in_its_element_eV": 2.94, "the_same_with_no_atom_moved_eV": 3.09, "element_as": "graphite (space group P6_3/mmc)", "change_of_net_moment_muB": 0.0}, "ground_state": {"method": "r²SCAN", "program": "dft", "energy_above_hull_meV_per_atom": 12, "magnetic_order": "none"}, "notes_on_the_results": {"notes": ["Relaxing moves the nearest atoms: 6 V by 0.06 Å outwards on average.", "A learned potential (PET-OMat) gave DFT its first guess, and found no other low minimum by pushing the atoms around this vacancy.", "The remaining notes are on the crystal's structure and ground state.", "The crystal lies 12 meV per atom above another structure of this formula, one built by analogy with a form of Nb₂C, in space group Pnma."]}, "run_times": {"this_property": ["The learned potential PET-OMat, relaxations of a supercell with a vacancy (71 atoms, 1 defect position): 29 s on 16 vCPUs (AMD EPYC).", "r²SCAN relaxation in a fixed cell, 2 runs (25 k-points, 4 steps): 17 s (72 atoms) and 19 s (71 atoms) on 16 vCPUs (AMD EPYC).", "r²SCAN single point, 4 runs (71 atoms): from 16 s (25 k-points) to 74 s (6×6×6 k-mesh) on 16 vCPUs (AMD EPYC), summing to 3.6 min.", "r²SCAN single point, 2 runs (3 atoms): 4 s (600 k-points) and 12 s (5,184 k-points) on 4 vCPUs (AMD EPYC).", "Together these used 76 vCPU-minutes.", "Its runs, timed or not, include those on the perfect crystal, but not any shared ones behind its element's energy."]}}